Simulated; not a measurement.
{"series": "BHI2*, on the clean faces of conductors", "what_changes": "the face", "about": "These values are gathered from the members' own records, and the series may have further members that aren't given here. A pair of members is compared in the methods that have both. The methods disagree on it if two put it in opposite orders, each by more than any stated margin, and it's otherwise too close to tell if one is within that margin. Signs are counted likewise. A percentage is null where the mean size is within the margin. Agreement between methods doesn't show that they're right.", "quantities": [{"quantity": "the energy of BHI2(g) → BHI2*, in eV", "methods_and_checks": ["Plane-wave PAW DFT. rev-vdW-DF2 made the structures and vibrations, from starts that learned potentials proposed, and r²SCAN+rVV10, optB88-vdW and RPBE are single points on those structures. optB88-vdW is close kin to rev-vdW-DF2, so their agreement shows little, and RPBE has no dispersion, so it binds large fragments too weakly. A star marks what is adsorbed. Each fragment is alone in its cell on a clean face, where a film that grows is crowded and rough. Energies are electronic, with no zero-point energy unless they say so. Against 9 binding energies of H, O and small molecules on Ru, Rh and Ir, derived from measurements, the mean absolute error was 0.33 eV (29% of the mean size) in rev-vdW-DF2, 0.49 (43%) in r²SCAN+rVV10, 0.33 (29%) in optB88-vdW and 0.29 (25%) in RPBE. In rev-vdW-DF2, all of them were too strong. RPBE's error is mostly that of NH₃ and two alkanes, which it binds too weakly or not at all. In rev-vdW-DF2, 7 differences between them of over 0.2 eV (0.61 on average) were 25% off, and 100% had the right sign. So rev-vdW-DF2 missed our pass mark (0.2 eV and 25%, with differences under 50% off and 85% right in sign). Trends between faces are barely tested. No measured case had a halogen, a precursor or a large ligand, or was on Mo or a compound."], "members": [{"member": "Cu(111)", "note": "In DFT 2 of its 3 starts didn't stay whole, and the lowest of those became BH* + 2 I*, so this minimum may be a high and short-lived one, whose energy is no guide to how strongly the face binds it.", "rev-vdW-DF2": -0.64, "r²SCAN+rVV10": -0.88, "optB88-vdW": -0.69, "RPBE": 0.34}, {"member": "Mo(110)", "note": "In DFT 2 of its 5 starts didn't stay whole, and the lowest of those became BH* + 2 I*, so this minimum may be a high and short-lived one, whose energy is no guide to how strongly the face binds it.", "rev-vdW-DF2": -1.4, "r²SCAN+rVV10": -1.55, "optB88-vdW": -1.37, "RPBE": -0.33}, {"member": "Mo(111)", "note": "In DFT 2 of its 5 starts didn't stay whole, and the lowest of those became BH* + 2 I*, so this minimum may be a high and short-lived one, whose energy is no guide to how strongly the face binds it.", "rev-vdW-DF2": -1.24, "r²SCAN+rVV10": -1.52, "optB88-vdW": -1.24, "RPBE": -0.27}, {"member": "Mo(321)", "note": "In DFT 3 of its 5 starts didn't stay whole, and the lowest of those became BH* + 2 I*, so this minimum may be a high and short-lived one, whose energy is no guide to how strongly the face binds it.", "rev-vdW-DF2": -1.4, "r²SCAN+rVV10": -1.57, "optB88-vdW": -1.42, "RPBE": -0.53}], "agreement": {"margin": 0.05, "all methods but RPBE": {"on_each_member's_sign": {"agree": 4, "disagree": 0}, "on_each_pair's_order": {"agree": 3, "disagree": 0, "too_close_to_tell": 3}}, "all methods": {"on_each_member's_sign": {"agree": 3, "disagree": 1}, "on_each_pair's_order": {"agree": 3, "disagree": 0, "too_close_to_tell": 3}}, "r²SCAN+rVV10 against rev-vdW-DF2": {"on_each_member's_sign": {"agree": 4, "disagree": 0}, "on_each_pair's_order": {"agree": 3, "disagree": 0, "too_close_to_tell": 3}, "mean_difference": -0.21, "mean_absolute_difference_as_percent_of_the_mean_size": 17.9, "mean_absolute_difference_in_changes_between_members_as_percent_of_their_mean_size": 18.9}, "optB88-vdW against rev-vdW-DF2": {"on_each_member's_sign": {"agree": 4, "disagree": 0}, "on_each_pair's_order": {"agree": 5, "disagree": 0, "too_close_to_tell": 1}, "mean_difference": -0.01, "mean_absolute_difference_as_percent_of_the_mean_size": 2.1, "mean_absolute_difference_in_changes_between_members_as_percent_of_their_mean_size": 10.7}, "RPBE against rev-vdW-DF2": {"on_each_member's_sign": {"agree": 3, "disagree": 1}, "on_each_pair's_order": {"agree": 5, "disagree": 0, "too_close_to_tell": 1}, "mean_difference": 0.972, "mean_absolute_difference_as_percent_of_the_mean_size": 83.1, "mean_absolute_difference_in_changes_between_members_as_percent_of_their_mean_size": 25.0}}}]}